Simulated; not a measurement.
{"formula": "Hf5Ni2Ir", "space_group": "I4/mcm", "property": "optical response and colour of a metal", "method": {"name": "r²SCAN", "program": "dft", "known_error": "In our tests on 21 metals, its reflectance near 633 nm missed the measured one by 4 percentage points in the median, but by 19 to 28 in copper, TiN and AuAl₂, and in an earlier test by 38 in VN."}, "notes": ["The spectrum is that of independent particles, without local fields or spin–orbit coupling. The free electrons' damping isn't calculated, but taken as 0.1 eV. The transitions between bands are smeared by 0.1 eV, and their lifetimes, which would smooth peaks and dips, are left out.", "A reflectance is a flat surface's at normal incidence, and the colour is that of its mirror reflection in daylight. They and ε are means over polarisations. The film is free-standing and has that mean ε, and the sunlight is AM1.5G. The sphere is far smaller than the wavelength, and a value for a range is a mean over photon energy.", "The lowest plasmon is taken as the first energy at which ε₁ rises through zero with an ε₂ under 2, or under 5 if that zero is sharp. The strongest peak of energy loss can lie far higher. Over 8 eV ε₁ often grazes zero, so the plasmon can be many eV wide, and another zero could have counted. Its energy hasn't been tested against measurement."], "structure": {"cell": {"a": 6.476, "c": 13.803}, "sites": [["Hf", "4c", 0, 0, 0], ["Hf", "16l", 0.1723, 0.6723, 0.149], ["Ni", "8h", 0.3702, 0.8702, 0], ["Ir", "4a", 0, 0, 0.25]], "relaxed_in": "r²SCAN", "starting_structure": "a calculated one from the Alexandria database"}, "values": {"unscreened_plasma_energy_of_free_electrons_eV": 2.06, "least_unscreened_plasma_energy_over_polarisations_eV": 1.58, "polarisation_of_plasmon_and_onset": "across c", "lowest_plasmon_eV": 17.9, "interband_onset_eV": null, "reflectance_percent": {"450 nm": 49, "550 nm": 53, "633 nm": 55, "650 nm": 55}, "permittivity_at_633_nm": {"ε1": -0.35, "ε2": 21}, "interband_ε2": {"0.5 eV": 81, "0.75 eV": 56, "1 eV": 45, "1.25 eV": 41, "1.5 eV": 29, "2 eV": 21, "3 eV": 16, "5 eV": 9.6}, "plasmonic_quality_−ε1/ε2_at_633_nm": 0.02, "colour_CIELAB": {"L*": 78, "a*": 1, "b*": 4, "C*": 4}, "sunlight_absorbed_by_an_opaque_piece_percent": 41, "daylight_through_a_10_nm_film_percent": 23, "width_of_hyperbolic_range_eV": 0.0, "absorption_of_a_small_sphere_in_water_um2_per_um3": {"400 to 700 nm": 14, "700 to 1350 nm": 4.4}, "mean_interband_ε2_from_800_to_2500_nm": 48}, "ground_state": {"method": "r²SCAN", "program": "dft", "energy_above_hull_meV_per_atom": 41, "magnetic_order": "none"}, "notes_on_the_results": {"notes": ["The free electrons' plasma energy is 2.06 eV (2.3 across c and 1.6 along c). The plasmon is given for light polarised across c, where the crystal conducts best. That polarisation's ε₁ first rises through zero at 0.44 eV, but with an ε₂ of 101 that is too damped to count as a plasmon. The lowest zero that is sharp, or has little loss, is the plasmon at 17.90 eV.", "For light polarised across c, the ε₂ of the transitions between bands is already over 1 at 0.3 eV, the lowest energy that is looked at, so no onset is given. A clear window, in which it stays under 1 just above the plasmon, is looked for only where the plasmon lies under 5 eV.", "At 633 nm, by axis, ε is −1.2 + 22i across c and 1.3 + 19i along c. Depending on the polarisation, it reflects 56% across c and 52% along c, a contrast of 5 points by the unrounded values.", "The absorption of a small sphere of it in water has no strong, clear peak between 0.5 and 5 eV, but rises to 54 μm² per μm³ by 5 eV. The sphere's plasmon needs ε₁ near −3.5 and a small ε₂.", "From 1.15 eV to 4.05 eV, ε₁ is negative for one polarisation and positive for another, and that is the widest of several such stretches. But to count as hyperbolic it has to be larger in size than ε₂ in both, and no such range is 0.05 eV wide. Within that stretch it comes nearest at 1.36 eV, where ε is −10 + 38i across c and 6.5 + 28i along c."]}, "run_times": {"this_property": ["r²SCAN single point with independent-particle optics (16 atoms, 200 k-points, 100-point k-mesh for the optics, 349 bands, k·p interpolation between the k-points): 9.6 min on 4 vCPUs (Intel Xeon)."]}}